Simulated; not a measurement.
{"formula": "Mn2FeSi", "space_group": "Pmmm", "property": "magnetic ground state among collinear orders", "method": {"name": "r²SCAN", "program": "dft", "known_error": "On metals of V to Ni other than oxides and halides in our tests, it told rightly whether a magnet has a net moment or is an antiferromagnet in 82 of 96, made strong magnets' net moments 14% too large on average, and gave moments to 13 of 22 that have no magnetic order. Its competing phases and elements may have used any of our builds. Put on one zero, their energies agreed within 0.13 meV per atom in nine of ten, but about one magnetic run in fifty ended in another state."}, "notes": ["The moments are spins alone, and a site's is that within a sphere whose radius is about 0.4 of its atom's shortest bond.", "A label such as Mn1 counts that element's sites, in the structure's order.", "r²SCAN puts the magnetic metals Cr, Fe and Co too low in energy beside many of their compounds, so one that has been made can seem unstable, most of all where that element is among its competing phases.", "Plain r²SCAN's moments in the antiferromagnetic metals that we tested were about right where the measured ones are large, but 1 to 2 μB too high where those are about 2 μB or less. Plain r²SCAN also gives moments, small or large, to many metals that have no magnetic order.", "r²SCAN's large moments on Mn made several metals' volumes over 5% too large in our tests."], "caution": "Some of these results are doubtful; see the notes after them.", "values": {"magnetic_order": "antiferromagnetic", "kind_of_order_is_decided_in_this_method": true, "net_moment_μB_per_formula_unit": 0.0, "site_moments_μB": {"Mn1": [2.94, -2.94], "Mn2": [3.09, -3.09], "Fe": [2.29, -2.29], "Si": [0.08, -0.08]}, "list_of_orders": [{"order": "the ground state's order (spins opposed in none of the Fe–Mn1 pairs at 2.53 Å, half of the Fe–Mn2 pairs at 2.59 Å and half of the Mn1–Mn2 pairs at 2.62 Å)", "energy_meV_per_magnetic_atom": -38}, {"order": "spins opposed in none of the Fe–Mn1 pairs at 2.53 Å, all of the Fe–Mn2 pairs at 2.59 Å and all of the Mn1–Mn2 pairs at 2.62 Å", "energy_meV_per_magnetic_atom": -0.4}, {"order": "parallel spins", "energy_meV_per_magnetic_atom": 0}, {"order": "spins opposed in all of the Fe–Mn1 pairs at 2.53 Å, none of the Fe–Mn2 pairs at 2.59 Å and all of the Mn1–Mn2 pairs at 2.62 Å (1.8 μB on Fe)", "energy_meV_per_magnetic_atom": 40}, {"order": "Fe opposed to Mn (spins opposed in all of the Fe–Mn1 pairs at 2.53 Å, all of the Fe–Mn2 pairs at 2.59 Å and none of the Mn1–Mn2 pairs at 2.62 Å)", "energy_meV_per_magnetic_atom": 163}]}, "structure": {"cell": {"a": 3.627, "b": 3.794, "c": 3.528}, "sites": [["Mn", "1a", 0, 0, 0], ["Mn", "1f", 0.5, 0.5, 0], ["Fe", "1d", 0.5, 0, 0.5], ["Si", "1g", 0, 0.5, 0.5]], "relaxed_in": "r²SCAN", "starting_structure": "a calculated one from the Alexandria database"}, "ground_state": {"method": "r²SCAN", "program": "dft", "energy_above_hull_meV_per_atom": 52}, "notes_on_the_results": {"notes": ["By their coarse meshes of k-points, the list's energies can be several meV off.", "The crystal's relaxation moved far from the starting structure.", "Spins are parallel out to 2.53 Å, and opposed in half of the Fe–Mn2 pairs at 2.59 Å and in half of the Mn1–Mn2 pairs at 2.62 Å. The spins form (010) layers 1.9 Å apart, two up and two down.", "This is the lowest state found from 31 collinear starts. The list's distances and energies, per Mn or Fe atom, are from rougher runs with fewer k-points, on one structure close to the final one. With the two compared states relaxed and with the full k-points, this state lies 26 meV per Mn or Fe atom below the state that parallel spins led to. Some spins of a parallel start turned over by themselves, so there is no relaxed parallel state to compare with. The list leaves out further states, from +78 up.", "In its magnetic order, a distortion shifts atoms by up to 0.07 Å, which is averaged out in the structure that is given."]}}